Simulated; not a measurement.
{"formula": "Mg4InGa", "space_group": "C2/m", "property": "optical response and colour of a metal", "method": {"name": "r²SCAN", "program": "dft", "known_error": "In our tests on 21 metals, its reflectance near 633 nm missed the measured one by 4 percentage points in the median, but by 19 to 28 in copper, TiN and AuAl₂, and in an earlier test by 38 in VN."}, "notes": ["The spectrum is that of independent particles, without local fields or spin–orbit coupling. The free electrons' damping isn't calculated, but taken as 0.1 eV. The transitions between bands are smeared by 0.1 eV, and their lifetimes, which would smooth peaks and dips, are left out.", "A reflectance is a flat surface's at normal incidence, and the colour is that of its mirror reflection in daylight. They and ε are means over polarisations. The film is free-standing and has that mean ε, and the sunlight is AM1.5G. The sphere is far smaller than the wavelength, and a value for a range is a mean over photon energy.", "The lowest plasmon is taken as the first energy at which ε₁ rises through zero with an ε₂ under 2, or under 5 if that zero is sharp. The strongest peak of energy loss can lie far higher. Over 8 eV ε₁ often grazes zero, so the plasmon can be many eV wide, and another zero could have counted. Its energy hasn't been tested against measurement."], "values": {"unscreened_plasma_energy_of_free_electrons_eV": 7.63, "least_unscreened_plasma_energy_over_polarisations_eV": 7.22, "polarisation_of_plasmon_and_onset": "none, as they are those of the mean ε", "lowest_plasmon_eV": 11.89, "interband_onset_eV": null, "reflectance_percent": {"450 nm": 86, "550 nm": 85, "633 nm": 83, "650 nm": 82}, "permittivity_at_633_nm": {"ε1": -36, "ε2": 31}, "interband_ε2": {"0.5 eV": 84, "0.75 eV": 52, "1 eV": 58, "1.25 eV": 40, "1.5 eV": 32, "2 eV": 27, "3 eV": 5.9, "5 eV": 1.0}, "plasmonic_quality_−ε1/ε2_at_633_nm": 1.2, "colour_CIELAB": {"L*": 94, "a*": -1, "b*": -1, "C*": 1}, "sunlight_absorbed_by_an_opaque_piece_percent": 17, "daylight_through_a_10_nm_film_percent": 12, "width_of_hyperbolic_range_eV": 0.0, "absorption_of_a_small_sphere_in_water_um2_per_um3": {"400 to 700 nm": 5.3, "700 to 1350 nm": 2.3}, "mean_interband_ε2_from_800_to_2500_nm": 51}, "structure": {"cell": {"a": 10.219, "b": 3.192, "c": 8.613, "beta": 115.22}, "sites": [["Mg", "4i", 0.3337, 0, 0.1805], ["Mg", "4i", 0.3429, 0, 0.6584], ["In", "2a", 0, 0, 0], ["Ga", "2c", 0, 0, 0.5]], "relaxed_in": "r²SCAN", "starting_structure": "a calculated one from the Alexandria database"}, "ground_state": {"method": "r²SCAN", "program": "dft", "energy_above_hull_meV_per_atom": 58, "magnetic_order": "none"}, "notes_on_the_results": {"notes": ["The free electrons' plasma energy is 7.63 eV (8.0 along b, 7.6 at 14° from c and 7.2 at 11° from a). With the transitions between bands, the lowest plasmon lies at 11.89 eV, where the mean ε₁ rises through zero and ε₂, with the free electrons' part, is 0.09.", "The mean ε₂ of the transitions between bands is already over 1 at 0.3 eV, the lowest energy that is looked at, so no onset is given. A clear window, in which it stays under 1 just above the plasmon, is looked for only where the plasmon lies under 5 eV.", "At 633 nm, depending on the polarisation, the reflectance runs from 79 to 85%, a contrast of 6 points.", "Between 0.5 and 5 eV, a small sphere of it in water absorbs with its most prominent peak at 1.56 eV, where its cross-section for each volume is 4.7 μm² per μm³ and ε is −6.7 + 18i for the polarisation that absorbs most. By 5 eV that cross-section has risen further, to 108. The sphere's plasmon needs ε₁ near −3.5 and a small ε₂.", "From 1.60 eV to 1.74 eV, ε₁ is negative for one polarisation and positive for another. But to count as hyperbolic it has to be larger in size than ε₂ in both, and no such range is 0.05 eV wide. Within that stretch it comes nearest at 1.64 eV, where ε is −36 + 38i along b and 6.7 + 29i along c."]}, "run_times": {"this_property": ["r²SCAN single point with independent-particle optics (6 atoms, 525 k-points, 71 bands, k·p interpolation between the k-points): 1.7 min on 4 vCPUs (Intel Xeon)."]}}